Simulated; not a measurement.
{"formula": "C11H14N2O4S", "space_group": "P2_1", "property": "refractive index and optical absorption", "method": {"name": "r²SCAN+rVV10 by independent particles, moved to HSE06's gap, without excitons, local fields, phonons or spin–orbit coupling", "program": "dft", "known_error": "In our tests on three crystals of molecules or rare-gas atoms the refractive index was 6 to 9% too high, partly because their relaxed cells are denser than the measured ones."}, "notes": ["Local fields, which are strong in a molecule or a molecular ion, would lower the index most along its bonds, and can halve the birefringence, though they hardly changed a carbonate's.", "The onsets rest on HSE06's gap, which is too narrow in such crystals, and leave out excitons, which lower a real edge and so take back much of that error, or reverse it. In our two tests, that gap lay 0.3 and 0.4 eV above the measured edge of absorption.", "Coordinates of k are in the reciprocal axes of the conventional cell.", "The remaining notes are on the crystal's structure and ground state.", "In a crystal of molecules, the gap in r²SCAN+rVV10 was typically 35 to 45% narrower than by G₀W₀ in our tests."], "values": {"refractive_index_at_long_wavelengths": 1.72, "electronic_permittivity": 2.96, "refractive_index_at_589_nm": 1.77, "refractive_index_at_589_nm_by_polarisation": {"at 28° from a": 1.69, "along b": 1.69, "at 19° from c": 1.91}, "birefringence_at_long_wavelengths": 0.174, "birefringence_at_589_nm": 0.221, "abbe_number": 21, "onset_of_direct_absorption_at_1_per_μm_eV": 4.23, "onset_above_band_gap_eV": 0.18, "onset_of_direct_absorption_at_10_per_μm_eV": 4.27, "direct_absorption_at_589_nm_per_μm": 0, "efficiency_of_an_ideal_solar_cell_0.5_μm_thick_by_direct_absorption_percent": 0.0}, "structure": {"cell": {"a": 4.999, "b": 9.216, "c": 13.125, "beta": 99.25}, "sites": [["C", "2a", 0.05, 0, 0.2534], ["C", "2a", 0.0939, 0.9158, 0.083], ["C", "2a", 0.1313, 0.4981, 0.9583], ["C", "2a", 0.1841, 0.9173, 0.1889], ["C", "2a", 0.1745, 0.5843, 0.7873], ["C", "2a", 0.2314, 0.6223, 0.3733], ["C", "2a", 0.2624, 0.5829, 0.8941], ["C", "2a", 0.2782, 0.9112, 0.7918], ["C", "2a", 0.2918, 0.1502, 0.8565], ["C", "2a", 0.3174, 0.6721, 0.7201], ["C", "2a", 0.3575, 0.6266, 0.6265], ["H", "2a", 0.1235, 0.0032, 0.3358], ["H", "2a", 0.1175, 0.7235, 0.3668], ["H", "2a", 0.1226, 0.5395, 0.4095], ["H", "2a", 0.1521, 0.1163, 0.9074], ["H", "2a", 0.1972, 0.8519, 0.0317], ["H", "2a", 0.1829, 0.2072, 0.7898], ["H", "2a", 0.2039, 0.4954, 0.0406], ["H", "2a", 0.2701, 0.5852, 0.2982], ["H", "2a", 0.3053, 0.5171, 0.6006], ["H", "2a", 0.3627, 0.8564, 0.2221], ["H", "2a", 0.3672, 0.3252, 0.2402], ["H", "2a", 0.4475, 0.2206, 0.8973], ["H", "2a", 0.4385, 0.6467, 0.9259], ["H", "2a", 0.4535, 0.823, 0.5626], ["O", "2a", 0.0354, 0.9039, 0.7936], ["O", "2a", 0.3191, 0.0147, 0.5312], ["O", "2a", 0.3184, 0.2703, 0.5933], ["O", "2a", 0.4333, 0.0276, 0.8234], ["N", "2a", 0.4316, 0.8056, 0.7581], ["N", "2a", 0.4863, 0.7134, 0.5617], ["S", "2a", 0.4541, 0.1535, 0.5496]], "relaxed_in": "r²SCAN+rVV10", "starting_structure": "a measured one from the Crystallography Open Database"}, "ground_state": {"method": "r²SCAN+rVV10", "program": "dft", "energy_above_hull_meV_per_atom": 217, "magnetic_order": "none"}, "notes_on_the_results": {"notes": ["Every transition is moved up by 0.80 eV, which makes the least direct gap 4.23 eV, as in HSE06. The band gap in HSE06 is 4.06 eV, and without phonons nothing is absorbed between the two.", "The transition across r²SCAN+rVV10's least direct gap, at the zone-boundary point k = (0.5, 0, 0), is allowed: its Kane energy 2|p|²/m is 1.41 eV, as a mean over polarisations.", "Some polarisation reaches 1 per μm at 4.23 eV, and at 4.32 eV all of them do, a spread of 0.08 eV. The first polarisation lies at 33° from c and the last at 38° from a, 85° apart.", "Up to 11 eV, the mean ε₂, smoothed by 0.1 eV, has 6 peaks, of which the lowest in energy and the most prominent are 5.3 at 4.4 eV, 3.1 at 5.8 eV, 2.3 at 6.3 eV and 1.3 at 8.1 eV."]}, "run_times": {"this_property": ["HSE06 single point with band energies (64 atoms, 12 k-points, bands at 6 k-points): 66 s on 16 vCPUs (Intel Xeon).", "r²SCAN+rVV10 single point with independent-particle optics (64 atoms, 36 k-points, 18-point k-mesh for the optics, 247 bands, k·p interpolation between the k-points): 27 s on 16 vCPUs (AMD EPYC).", "r²SCAN+rVV10 single point with independent-particle optics (64 atoms, 36 k-points, 1 k-point for the optics, 88 empty bands): 21 s on 16 vCPUs (AMD EPYC).", "Together these used 30 vCPU-minutes."]}}